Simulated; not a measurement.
{"subject": "A step of wet etching: the Si–N bond of Si(NH₂)₃–NHSiH₃, attacked in water by water, helped by H₃PO₄, with 3 further water molecules", "context": "The cluster is a free molecule that stands for one site of silicon nitride, with no lattice to hold it. The etchant is met in hot phosphoric acid. Clusters and etchants are crossed systematically, so this needn't be a workable etch, and one step's rate isn't a film's etch rate.", "cluster_smiles": "N[Si:1](N)(N)[NH:2][SiH3]", "etchant_smiles": "[OH2:3].OP(O)(O)=O", "numbered_atoms": "1 is the centre, 2 leaves it, and 3 or an atom like it attacks. Protons on N, O, S and halogens are free to move, so the names are of the starting forms.", "total_charge": 0, "method": {"search": "A learned potential (OrbMol-v2), with a correction for the solvent that we fitted to DFT, searched at random for the complexes, intermediates and saddles, with protons passing directly or by way of the other molecules. It kept only paths on which the named etchant breaks the named bond, though a water may bind the centre too, and which leave the cluster's other bonds whole. So an attack by another of the molecules, on another bond or on a capping group may be faster. Most of that search ran on a quicker network that we taught to copy the potential, which then refined the lowest. All structures are closed shells, so no path by way of radicals, or of the solid's own electrons and holes, was searched.", "structures_and_vibrations": "B3LYP-D4 in PySCF, in a C-PCM continuum of water with SMD's radii (but at least 2 Å for metals), then converged the lowest candidates, followed each saddle downhill to both its ends by relaxations in short steps, and gave the vibrations, by differences of its forces. Its basis is def2-SVP on H to F, and def2-TZVP on heavier atoms without the main groups' f functions, with diffuse functions on N, chalcogens and halogens. Every structure, vibration and energy here is from DFT or beyond. ", "energies": "Final energies are single points by PySCF, in the def2-TZVPD basis with density fitting, in SMD's continuum of water at 25 °C, with SMD18's radii for Br and I and at least 2 Å for each metal. Elements past Kr have def2's scalar-relativistic core potentials, and there is no other relativity, no spin–orbit coupling and no counterpoise correction. The second continuum is C-PCM, with 1.2 times the van der Waals radii (1.32 Å for H, and at least 2.4 Å for metals) and no surface tensions. The values in a vacuum are on the same structures. There most ions with two or more negative charges don't bind their last electrons, which only the basis holds in. CCSD(T) is a composite estimate of its basis limit in a vacuum, with ωB97M-V's solvation energy added: Hartree–Fock in quadruple zeta, MP2's correlation extrapolated from triple and quadruple zeta (both by PySCF), and Psi4's DLPNO-CCSD(T) less its local MP2 in triple zeta, with its normal cut-offs, but for a tight one on pairs and looser ones on triples. The bases are jun-cc-pV(n+d)Z for H, B to F and Al to Cl, cc-pwCVnZ for the d block, and aug-cc-pwCVnZ less its highest diffuse shell for the heavier p block, with core potentials from Cu on. The d block's outer cores and the heavier p block's d shells are correlated, and other cores are frozen. On 14 small reactions of ours, the local approximation was 0.014 eV (0.6% of their mean size) from canonical CCSD(T) on average, and at most 0.04 eV (3%), and bound every complex a little too weakly.", "charges_and_bond_orders": "Charges, Wiberg's bond orders (both in intrinsic atomic orbitals) and frontier levels are ωB97M-V's in SMD. Atoms are numbered by their lines in that point's own structure, and angles are in degrees.", "free_energies": "A free energy adds to each method's energy the zero-point and thermal terms of a rigid rotor and harmonic oscillator, with Grimme's free-rotor entropy for soft modes, at 1 mol/L. Each state is the lowest arrangement that was found for it, with no symmetry number or entropy of conformers, so values are for one bond. Changes of conformer and of hydrogen bonds, the moves of protons away from an intermediate's centre or within the reactants' and products' complexes, and a metal's uptake of water are all taken to be fast.", "barriers_and_rates": "The barrier is the largest rise in free energy along the path, from the separate reactants, their complex, or any intermediate that is reached before that rise's top. B3LYP-D4, with estimated thermal terms, judges which minima off the path are so reached. But where such a minimum seemed deep enough to raise the barrier, and its way in lay within about 30 kJ/mol of that top, ωB97M-V at 25 °C settles it for all methods. Every method's barrier is along the path that is lowest by ωB97M-V, which needn't be its own lowest. Rates are Eyring's, with no tunnelling or recrossing. The continuum is that of pure water at 25 °C at every temperature, which is a rough stand-in for a hot or concentrated bath, and its own entropy is counted in the energy. Bringing molecules together costs a gas's entropy here, so a barrier from the separate reactants probably grows too fast with temperature, by roughly 15 kJ/mol in 100 K, and these rates give no reliable activation energy."}, "known_errors": "These calculations missed their check against measurements, in every method. On 31 measured rates of molecules in water, ωB97M-V's barriers are 13 kJ/mol (17%) off on average, which is over a hundredfold in rate. It orders 49 of 53 clearly different pairs of molecules' rates rightly, but its differences are about as far off as the measured ones are large. Against 19 etch rates of Si, Ge and their compounds, each taken as one site's barrier, it's 27 kJ/mol (30%) off, and orders only 16 of 21 clear pairs rightly, so it doesn't predict selectivities. Its 22 activation energies are 30 kJ/mol (51%) too low on average. No molecule tested an oxidation, fluoride's attack on Si, or any bond of Si or Ge but Si–O, and nothing tested HfO₂, ZrO₂, a low-k film or any III–V compound but AlN. For Si–N bonds, ωB97M-V's barriers are 38 kJ/mol (40%) too low on average against six etch rates of silicon nitride, and they wrongly make it faster than silica in dilute HF. Water's own path also runs in such a bath, so a barrier above water's doesn't mean that this etchant slows the step. In our own tests, three new searches in place of the one, with an earlier and less thorough way of following them up, moved 102 barriers by 4 kJ/mol (6%) on average, 13 of them by over 10, and by at most 26. Converging and vibrating the structures again in a triple-zeta basis on every atom moved 21 smaller cases' barriers by 1.2 kJ/mol (1.4%) on average, and by at most 4. The forces leave out the grid's response. Adding it, on a finer grid, moved 34 structures' free energies by 0.3 kJ/mol on average (0.4% of a typical barrier), and by at most 3.", "separate_reactants": {"about": "The zero of every level is the cluster alone at 1 mol/L, and the etchant together with its waters at 1 mol/L, each in the continuum.", "cluster": {"centre": "Si2", "centre's_charge": 1.74, "centre's_neighbours": [{"atoms": "Si2–N5", "group": "NH(Si), which leaves", "length_ang": 1.733, "bond_order": 0.74, "charge": -1.2, "hydrogen_bonds_accepted": 0}, {"atoms": "Si2–N1", "group": "NH₂", "length_ang": 1.723, "bond_order": 0.79, "charge": -1.05, "hydrogen_bonds_accepted": 0, "angle_from_the_leaving_atom": 103}, {"atoms": "Si2–N3", "group": "NH₂", "length_ang": 1.719, "bond_order": 0.81, "charge": -1.06, "hydrogen_bonds_accepted": 0, "angle_from_the_leaving_atom": 121}, {"atoms": "Si2–N4", "group": "NH₂", "length_ang": 1.72, "bond_order": 0.81, "charge": -1.05, "hydrogen_bonds_accepted": 0, "angle_from_the_leaving_atom": 104}], "highest_filled_eV": -9.282, "lowest_empty_eV": 0.824}, "etchant_with_its_waters": {"molecules": "H₃PO₄ + 4 H₂O", "highest_filled_eV": -11.133}}, "mechanism": "associative: the centre takes a new group, and the bond breaks afterwards", "lowest_path_found": [{"point": "the reactants' complex", "molecules": "Si₂H₁₁N₄⁺ + H₂PO₄⁻ + 4 H₂O", "free_energy_at_25_C_kJ_per_mol": {"ωB97M-V": -12.7, "PBE0-D3(BJ)": -24.7, "r²SCAN-D4": -20.8, "LC-ωPBE-D3(BJ)": -19.9, "ωB97M-V in C-PCM": -5.0}, "energy_without_thermal_terms_by_ωB97M-V_kJ_per_mol": -76.7, "centre": "Si2", "centre's_charge": 1.78, "centre's_neighbours": [{"atoms": "Si2–N5", "group": "NH(Si), which leaves", "length_ang": 1.691, "bond_order": 0.85, "charge": -1.2, "hydrogen_bonds_accepted": 0}, {"atoms": "Si2–N1", "group": "NH₃", "length_ang": 1.832, "bond_order": 0.56, "charge": -0.81, "hydrogen_bonds_accepted": 0, "angle_from_the_leaving_atom": 106}, {"atoms": "Si2–N3", "group": "NH₂", "length_ang": 1.726, "bond_order": 0.78, "charge": -1.01, "hydrogen_bonds_accepted": 1, "angle_from_the_leaving_atom": 115}, {"atoms": "Si2–N4", "group": "NH₂", "length_ang": 1.69, "bond_order": 0.88, "charge": -1.04, "hydrogen_bonds_accepted": 0, "angle_from_the_leaving_atom": 110}]}, {"point": "saddle 1", "what": "Between the two ends of its descents, Si2–O13 forms.", "unstable_mode_per_cm": "107i", "that_mode_mostly_changes": ["Si2–O13"], "free_energy_at_25_C_kJ_per_mol": {"ωB97M-V": 5.1, "PBE0-D3(BJ)": 2.6, "r²SCAN-D4": 1.7, "LC-ωPBE-D3(BJ)": -1.5, "ωB97M-V in C-PCM": 17.1}, "energy_without_thermal_terms_by_ωB97M-V_kJ_per_mol": -61.2, "centre": "Si2", "centre's_charge": 1.74, "centre's_neighbours": [{"atoms": "Si2–N5", "group": "NH(Si), which leaves", "length_ang": 1.707, "bond_order": 0.79, "charge": -1.19, "hydrogen_bonds_accepted": 0}, {"atoms": "Si2–N1", "group": "NH₂", "length_ang": 1.695, "bond_order": 0.88, "charge": -1.03, "hydrogen_bonds_accepted": 0, "angle_from_the_leaving_atom": 119}, {"atoms": "Si2–N3", "group": "NH₂", "length_ang": 1.745, "bond_order": 0.76, "charge": -0.98, "hydrogen_bonds_accepted": 1, "angle_from_the_leaving_atom": 114}, {"atoms": "Si2–N4", "group": "NH₃", "length_ang": 1.879, "bond_order": 0.53, "charge": -0.78, "hydrogen_bonds_accepted": 0, "angle_from_the_leaving_atom": 100}, {"atoms": "Si2–O13", "group": "OH₂", "length_ang": 2.434, "bond_order": 0.16, "charge": -0.76, "hydrogen_bonds_accepted": 0, "angle_from_the_leaving_atom": 83}]}, {"point": "intermediate 1", "what": "an adduct", "molecules": "Si₂H₁₃N₄O⁺ + H₂PO₄⁻ + 3 H₂O", "free_energy_at_25_C_kJ_per_mol": {"ωB97M-V": -14.4, "PBE0-D3(BJ)": -26.9, "r²SCAN-D4": -30.3, "LC-ωPBE-D3(BJ)": -26.1, "ωB97M-V in C-PCM": 3.7}, "energy_without_thermal_terms_by_ωB97M-V_kJ_per_mol": -101.6, "centre": "Si2", "centre's_charge": 1.72, "centre's_neighbours": [{"atoms": "Si2–N5", "group": "NH(Si), which leaves", "length_ang": 1.728, "bond_order": 0.78, "charge": -1.18, "hydrogen_bonds_accepted": 0}, {"atoms": "Si2–N1", "group": "NH₂", "length_ang": 1.755, "bond_order": 0.74, "charge": -0.99, "hydrogen_bonds_accepted": 1, "angle_from_the_leaving_atom": 122}, {"atoms": "Si2–N3", "group": "NH₂", "length_ang": 1.755, "bond_order": 0.74, "charge": -0.98, "hydrogen_bonds_accepted": 1, "angle_from_the_leaving_atom": 121}, {"atoms": "Si2–N4", "group": "NH₃", "length_ang": 1.99, "bond_order": 0.44, "charge": -0.76, "hydrogen_bonds_accepted": 0, "angle_from_the_leaving_atom": 92}, {"atoms": "Si2–O14", "group": "OH₂", "length_ang": 1.864, "bond_order": 0.43, "charge": -0.72, "hydrogen_bonds_accepted": 0, "angle_from_the_leaving_atom": 90}]}, {"point": "saddle 2", "what": "Between the two ends of its descents, H29 moves from O10 to N1 and H31 moves from O13 to O8.", "unstable_mode_per_cm": "971i", "that_mode_mostly_changes": ["N1–H29", "O10–H29"], "free_energy_at_25_C_kJ_per_mol": {"ωB97M-V": -7.3, "PBE0-D3(BJ)": -22.1, "r²SCAN-D4": -27.6, "LC-ωPBE-D3(BJ)": -22.2, "ωB97M-V in C-PCM": 15.2}, "energy_without_thermal_terms_by_ωB97M-V_kJ_per_mol": -81.7, "centre": "Si2", "centre's_charge": 1.73, "centre's_neighbours": [{"atoms": "Si2–N5", "group": "NH(Si), which leaves", "length_ang": 1.719, "bond_order": 0.81, "charge": -1.18, "hydrogen_bonds_accepted": 0}, {"atoms": "Si2–N1", "group": "NH₂", "length_ang": 1.804, "bond_order": 0.65, "charge": -0.89, "hydrogen_bonds_accepted": 1, "angle_from_the_leaving_atom": 119}, {"atoms": "Si2–N3", "group": "NH₂", "length_ang": 1.737, "bond_order": 0.79, "charge": -1.0, "hydrogen_bonds_accepted": 1, "angle_from_the_leaving_atom": 125}, {"atoms": "Si2–N4", "group": "NH₃", "length_ang": 1.976, "bond_order": 0.45, "charge": -0.77, "hydrogen_bonds_accepted": 0, "angle_from_the_leaving_atom": 92}, {"atoms": "Si2–O13", "group": "OH₂", "length_ang": 1.861, "bond_order": 0.44, "charge": -0.72, "hydrogen_bonds_accepted": 0, "angle_from_the_leaving_atom": 91}], "other_changing_bonds": [{"atoms": "N1–H29", "length_ang": 1.305, "bond_order": 0.41}, {"atoms": "O8–H31", "length_ang": 1.519, "bond_order": 0.19}, {"atoms": "O10–H29", "length_ang": 1.206, "bond_order": 0.43}, {"atoms": "O13–H31", "length_ang": 1.033, "bond_order": 0.64}]}, {"point": "intermediate 2", "what": "an adduct", "molecules": "Si₂H₁₃N₄O⁺ + H₂PO₄⁻ + 3 H₂O", "free_energy_at_25_C_kJ_per_mol": {"ωB97M-V": -62.9, "PBE0-D3(BJ)": -71.2, "r²SCAN-D4": -73.9, "LC-ωPBE-D3(BJ)": -73.2, "ωB97M-V in C-PCM": -45.6}, "energy_without_thermal_terms_by_ωB97M-V_kJ_per_mol": -151.1, "centre": "Si2", "centre's_charge": 1.74, "centre's_neighbours": [{"atoms": "Si2–N5", "group": "NH(Si), which leaves", "length_ang": 1.727, "bond_order": 0.79, "charge": -1.18, "hydrogen_bonds_accepted": 0}, {"atoms": "Si2–N1", "group": "NH₃", "length_ang": 1.956, "bond_order": 0.46, "charge": -0.77, "hydrogen_bonds_accepted": 0, "angle_from_the_leaving_atom": 93}, {"atoms": "Si2–N3", "group": "NH₃", "length_ang": 1.98, "bond_order": 0.45, "charge": -0.77, "hydrogen_bonds_accepted": 0, "angle_from_the_leaving_atom": 94}, {"atoms": "Si2–N4", "group": "NH₂", "length_ang": 1.757, "bond_order": 0.74, "charge": -0.99, "hydrogen_bonds_accepted": 1, "angle_from_the_leaving_atom": 123}, {"atoms": "Si2–O7", "group": "OH", "length_ang": 1.674, "bond_order": 0.69, "charge": -0.9, "hydrogen_bonds_accepted": 1, "angle_from_the_leaving_atom": 119}]}, {"point": "saddle 3", "what": "Between the two ends of its descents, H29 moves from O10 to N5.", "unstable_mode_per_cm": "982i", "that_mode_mostly_changes": ["N5–H29", "O10–H29"], "free_energy_at_25_C_kJ_per_mol": {"ωB97M-V": -41.9, "PBE0-D3(BJ)": -53.9, "r²SCAN-D4": -57.7, "LC-ωPBE-D3(BJ)": -55.2, "ωB97M-V in C-PCM": -29.8}, "energy_without_thermal_terms_by_ωB97M-V_kJ_per_mol": -116.3, "note": "By ωB97M-V, with the thermal terms, it lies under a neighbouring minimum, and so is no barrier from that side.", "centre": "Si2", "centre's_charge": 1.74, "centre's_neighbours": [{"atoms": "Si2–N5", "group": "NH(Si), which leaves", "length_ang": 1.804, "bond_order": 0.61, "charge": -1.08, "hydrogen_bonds_accepted": 1}, {"atoms": "Si2–N1", "group": "NH₃", "length_ang": 1.961, "bond_order": 0.45, "charge": -0.77, "hydrogen_bonds_accepted": 0, "angle_from_the_leaving_atom": 92}, {"atoms": "Si2–N3", "group": "NH₃", "length_ang": 1.976, "bond_order": 0.45, "charge": -0.77, "hydrogen_bonds_accepted": 0, "angle_from_the_leaving_atom": 91}, {"atoms": "Si2–N4", "group": "NH₂", "length_ang": 1.704, "bond_order": 0.87, "charge": -1.02, "hydrogen_bonds_accepted": 0, "angle_from_the_leaving_atom": 120}, {"atoms": "Si2–O7", "group": "OH", "length_ang": 1.655, "bond_order": 0.75, "charge": -0.93, "hydrogen_bonds_accepted": 0, "angle_from_the_leaving_atom": 111}], "other_changing_bonds": [{"atoms": "N5–H29", "length_ang": 1.302, "bond_order": 0.41}, {"atoms": "O10–H29", "length_ang": 1.208, "bond_order": 0.43}]}, {"point": "intermediate 3", "what": "an adduct", "molecules": "Si₂H₁₄N₄O²⁺ + HPO₄²⁻ + 3 H₂O", "free_energy_at_25_C_kJ_per_mol": {"ωB97M-V": -37.9, "PBE0-D3(BJ)": -47.8, "r²SCAN-D4": -49.9, "LC-ωPBE-D3(BJ)": -51.7, "ωB97M-V in C-PCM": -18.2}, "energy_without_thermal_terms_by_ωB97M-V_kJ_per_mol": -126.0, "centre": "Si2", "centre's_charge": 1.75, "centre's_neighbours": [{"atoms": "Si2–N5", "group": "NH₂(Si), which leaves", "length_ang": 1.854, "bond_order": 0.54, "charge": -0.97, "hydrogen_bonds_accepted": 0}, {"atoms": "Si2–N1", "group": "NH₃", "length_ang": 1.959, "bond_order": 0.46, "charge": -0.76, "hydrogen_bonds_accepted": 0, "angle_from_the_leaving_atom": 89}, {"atoms": "Si2–N3", "group": "NH₃", "length_ang": 1.961, "bond_order": 0.47, "charge": -0.77, "hydrogen_bonds_accepted": 0, "angle_from_the_leaving_atom": 88}, {"atoms": "Si2–N4", "group": "NH₂", "length_ang": 1.698, "bond_order": 0.88, "charge": -1.02, "hydrogen_bonds_accepted": 0, "angle_from_the_leaving_atom": 118}, {"atoms": "Si2–O7", "group": "OH", "length_ang": 1.635, "bond_order": 0.79, "charge": -0.94, "hydrogen_bonds_accepted": 0, "angle_from_the_leaving_atom": 111}]}, {"point": "saddle 4", "what": "Between the two ends of its descents, H34 moves from N1 to O10.", "unstable_mode_per_cm": "883i", "that_mode_mostly_changes": ["O10–H34", "N1–H34"], "free_energy_at_25_C_kJ_per_mol": {"ωB97M-V": -27.0, "PBE0-D3(BJ)": -36.2, "r²SCAN-D4": -42.9, "LC-ωPBE-D3(BJ)": -40.6, "ωB97M-V in C-PCM": -7.4}, "energy_without_thermal_terms_by_ωB97M-V_kJ_per_mol": -108.8, "centre": "Si2", "centre's_charge": 1.74, "centre's_neighbours": [{"atoms": "Si2–N5", "group": "NH₂(Si), which leaves", "length_ang": 1.979, "bond_order": 0.45, "charge": -0.93, "hydrogen_bonds_accepted": 0}, {"atoms": "Si2–N1", "group": "NH₃", "length_ang": 1.804, "bond_order": 0.63, "charge": -0.88, "hydrogen_bonds_accepted": 0, "angle_from_the_leaving_atom": 89}, {"atoms": "Si2–N3", "group": "NH₂", "length_ang": 1.701, "bond_order": 0.87, "charge": -1.02, "hydrogen_bonds_accepted": 0, "angle_from_the_leaving_atom": 92}, {"atoms": "Si2–N4", "group": "NH₃", "length_ang": 1.962, "bond_order": 0.45, "charge": -0.76, "hydrogen_bonds_accepted": 0, "angle_from_the_leaving_atom": 176}, {"atoms": "Si2–O13", "group": "OH", "length_ang": 1.662, "bond_order": 0.72, "charge": -0.9, "hydrogen_bonds_accepted": 1, "angle_from_the_leaving_atom": 91}], "other_changing_bonds": [{"atoms": "N1–H34", "length_ang": 1.261, "bond_order": 0.45}, {"atoms": "O10–H34", "length_ang": 1.245, "bond_order": 0.39}]}, {"point": "intermediate 4", "what": "an adduct", "molecules": "Si₂H₁₃N₄O⁺ + H₂PO₄⁻ + 3 H₂O", "free_energy_at_25_C_kJ_per_mol": {"ωB97M-V": -42.1, "PBE0-D3(BJ)": -45.4, "r²SCAN-D4": -49.3, "LC-ωPBE-D3(BJ)": -51.0, "ωB97M-V in C-PCM": -28.9}, "energy_without_thermal_terms_by_ωB97M-V_kJ_per_mol": -127.1, "centre": "Si2", "centre's_charge": 1.73, "centre's_neighbours": [{"atoms": "Si2–N5", "group": "NH₂(Si), which leaves", "length_ang": 1.994, "bond_order": 0.43, "charge": -0.93, "hydrogen_bonds_accepted": 0}, {"atoms": "Si2–N1", "group": "NH₂", "length_ang": 1.752, "bond_order": 0.74, "charge": -0.99, "hydrogen_bonds_accepted": 1, "angle_from_the_leaving_atom": 90}, {"atoms": "Si2–N3", "group": "NH₂", "length_ang": 1.711, "bond_order": 0.84, "charge": -1.03, "hydrogen_bonds_accepted": 0, "angle_from_the_leaving_atom": 91}, {"atoms": "Si2–N4", "group": "NH₃", "length_ang": 1.969, "bond_order": 0.44, "charge": -0.76, "hydrogen_bonds_accepted": 0, "angle_from_the_leaving_atom": 178}, {"atoms": "Si2–O13", "group": "OH", "length_ang": 1.677, "bond_order": 0.69, "charge": -0.9, "hydrogen_bonds_accepted": 1, "angle_from_the_leaving_atom": 91}]}, {"point": "saddle 5", "what": "Between the two ends of its descents, Si2–N5 breaks.", "unstable_mode_per_cm": "68i", "that_mode_mostly_changes": ["Si2–N5"], "free_energy_at_25_C_kJ_per_mol": {"ωB97M-V": -27.9, "PBE0-D3(BJ)": -34.2, "r²SCAN-D4": -37.9, "LC-ωPBE-D3(BJ)": -33.0, "ωB97M-V in C-PCM": -17.3}, "energy_without_thermal_terms_by_ωB97M-V_kJ_per_mol": -93.3, "centre": "Si2", "centre's_charge": 1.82, "centre's_neighbours": [{"atoms": "Si2–N5", "group": "NH₂(Si), which leaves", "length_ang": 3.129, "bond_order": 0.04, "charge": -1.02, "hydrogen_bonds_accepted": 0}, {"atoms": "Si2–N1", "group": "NH₂", "length_ang": 1.724, "bond_order": 0.79, "charge": -1.0, "hydrogen_bonds_accepted": 1, "angle_from_the_leaving_atom": 74}, {"atoms": "Si2–N3", "group": "NH₃", "length_ang": 1.849, "bond_order": 0.55, "charge": -0.79, "hydrogen_bonds_accepted": 0, "angle_from_the_leaving_atom": 170}, {"atoms": "Si2–N4", "group": "NH₂", "length_ang": 1.688, "bond_order": 0.87, "charge": -1.04, "hydrogen_bonds_accepted": 0, "angle_from_the_leaving_atom": 84}, {"atoms": "Si2–O13", "group": "OH", "length_ang": 1.621, "bond_order": 0.8, "charge": -0.9, "hydrogen_bonds_accepted": 1, "angle_from_the_leaving_atom": 75}]}, {"point": "the products' complex", "molecules": "SiH₁₂N₃O₃⁺ + H₂PO₄⁻ + SiH₅N + H₂O", "free_energy_at_25_C_kJ_per_mol": {"ωB97M-V": -118.5, "PBE0-D3(BJ)": -116.9, "r²SCAN-D4": -127.8, "LC-ωPBE-D3(BJ)": -126.8, "ωB97M-V in C-PCM": -101.6}, "energy_without_thermal_terms_by_ωB97M-V_kJ_per_mol": -207.3, "centre": "Si2", "centre's_charge": 1.78, "centre's_neighbours": [{"atoms": "Si2–N5", "group": "NH₂(Si), which leaves", "length_ang": 5.954, "bond_order": 0, "charge": -0.99, "hydrogen_bonds_accepted": 1}, {"atoms": "Si2–N1", "group": "NH₃", "length_ang": 1.981, "bond_order": 0.43, "charge": -0.76, "hydrogen_bonds_accepted": 0}, {"atoms": "Si2–N3", "group": "NH₃", "length_ang": 1.949, "bond_order": 0.46, "charge": -0.76, "hydrogen_bonds_accepted": 0}, {"atoms": "Si2–N4", "group": "NH₃", "length_ang": 1.956, "bond_order": 0.45, "charge": -0.76, "hydrogen_bonds_accepted": 0}, {"atoms": "Si2–O7", "group": "OH", "length_ang": 1.735, "bond_order": 0.61, "charge": -0.95, "hydrogen_bonds_accepted": 0}, {"atoms": "Si2–O13", "group": "OH", "length_ang": 1.755, "bond_order": 0.56, "charge": -0.89, "hydrogen_bonds_accepted": 1}, {"atoms": "Si2–O14", "group": "OH", "length_ang": 1.731, "bond_order": 0.62, "charge": -0.95, "hydrogen_bonds_accepted": 0}]}], "another_path": {"mechanism": "associative: the centre takes a new group, and the bond breaks afterwards", "points": ["the reactants' complex", {"point": "saddle 6", "what": "Between the two ends of its descents, Si2–O13 forms.", "unstable_mode_per_cm": "68i", "that_mode_mostly_changes": ["Si2–O13"], "free_energy_at_25_C_kJ_per_mol": {"ωB97M-V": 20.3, "PBE0-D3(BJ)": 13.0, "r²SCAN-D4": 10.8, "LC-ωPBE-D3(BJ)": 11.3, "ωB97M-V in C-PCM": 38.0}, "energy_without_thermal_terms_by_ωB97M-V_kJ_per_mol": -52.9, "centre": "Si2", "centre's_charge": 1.78, "centre's_neighbours": [{"atoms": "Si2–N5", "group": "NH(Si), which leaves", "length_ang": 1.686, "bond_order": 0.85, "charge": -1.18, "hydrogen_bonds_accepted": 0}, {"atoms": "Si2–N1", "group": "NH₂", "length_ang": 1.675, "bond_order": 0.94, "charge": -1.02, "hydrogen_bonds_accepted": 0, "angle_from_the_leaving_atom": 123}, {"atoms": "Si2–N3", "group": "NH₃", "length_ang": 1.82, "bond_order": 0.59, "charge": -0.81, "hydrogen_bonds_accepted": 0, "angle_from_the_leaving_atom": 111}, {"atoms": "Si2–N4", "group": "NH₃", "length_ang": 1.836, "bond_order": 0.58, "charge": -0.81, "hydrogen_bonds_accepted": 0, "angle_from_the_leaving_atom": 104}, {"atoms": "Si2–O13", "group": "OH₂", "length_ang": 2.573, "bond_order": 0.12, "charge": -0.78, "hydrogen_bonds_accepted": 0, "angle_from_the_leaving_atom": 82}]}, {"point": "intermediate 5", "what": "an adduct", "molecules": "Si₂H₁₄N₄O²⁺ + HPO₄²⁻ + 3 H₂O", "free_energy_at_25_C_kJ_per_mol": {"ωB97M-V": -5.3, "PBE0-D3(BJ)": -19.9, "r²SCAN-D4": -25.4, "LC-ωPBE-D3(BJ)": -19.6, "ωB97M-V in C-PCM": 18.5}, "energy_without_thermal_terms_by_ωB97M-V_kJ_per_mol": -78.7, "centre": "Si2", "centre's_charge": 1.73, "centre's_neighbours": [{"atoms": "Si2–N5", "group": "NH(Si), which leaves", "length_ang": 1.727, "bond_order": 0.79, "charge": -1.18, "hydrogen_bonds_accepted": 0}, {"atoms": "Si2–N1", "group": "NH₃", "length_ang": 1.943, "bond_order": 0.48, "charge": -0.78, "hydrogen_bonds_accepted": 0, "angle_from_the_leaving_atom": 93}, {"atoms": "Si2–N3", "group": "NH₃", "length_ang": 1.957, "bond_order": 0.47, "charge": -0.77, "hydrogen_bonds_accepted": 0, "angle_from_the_leaving_atom": 91}, {"atoms": "Si2–N4", "group": "NH₂", "length_ang": 1.704, "bond_order": 0.86, "charge": -1.03, "hydrogen_bonds_accepted": 0, "angle_from_the_leaving_atom": 129}, {"atoms": "Si2–O14", "group": "OH₂", "length_ang": 1.741, "bond_order": 0.55, "charge": -0.76, "hydrogen_bonds_accepted": 0, "angle_from_the_leaving_atom": 113}]}, {"point": "saddle 7", "what": "Between the two ends of its descents, H27 moves from O7 to O11, H31 moves from O13 to O14 and H34 moves from O14 to O7.", "unstable_mode_per_cm": "518i", "that_mode_mostly_changes": ["O14–H31", "O13–H31"], "free_energy_at_25_C_kJ_per_mol": {"ωB97M-V": -4.0, "PBE0-D3(BJ)": -17.9, "r²SCAN-D4": -23.4, "LC-ωPBE-D3(BJ)": -19.7, "ωB97M-V in C-PCM": 22.0}, "energy_without_thermal_terms_by_ωB97M-V_kJ_per_mol": -78.5, "centre": "Si2", "centre's_charge": 1.73, "centre's_neighbours": [{"atoms": "Si2–N5", "group": "NH(Si), which leaves", "length_ang": 1.72, "bond_order": 0.79, "charge": -1.18, "hydrogen_bonds_accepted": 0}, {"atoms": "Si2–N1", "group": "NH₂", "length_ang": 1.703, "bond_order": 0.88, "charge": -1.03, "hydrogen_bonds_accepted": 0, "angle_from_the_leaving_atom": 130}, {"atoms": "Si2–N3", "group": "NH₃", "length_ang": 1.866, "bond_order": 0.53, "charge": -0.8, "hydrogen_bonds_accepted": 0, "angle_from_the_leaving_atom": 114}, {"atoms": "Si2–N4", "group": "NH₃", "length_ang": 1.946, "bond_order": 0.48, "charge": -0.78, "hydrogen_bonds_accepted": 0, "angle_from_the_leaving_atom": 91}, {"atoms": "Si2–O13", "group": "OH₂", "length_ang": 1.838, "bond_order": 0.46, "charge": -0.75, "hydrogen_bonds_accepted": 0, "angle_from_the_leaving_atom": 89}], "other_changing_bonds": [{"atoms": "O7–H34", "length_ang": 1.514, "bond_order": 0.2}, {"atoms": "O13–H31", "length_ang": 1.179, "bond_order": 0.45}, {"atoms": "O14–H31", "length_ang": 1.237, "bond_order": 0.39}, {"atoms": "O14–H34", "length_ang": 1.034, "bond_order": 0.64}]}, "intermediate 2", "saddle 3", "intermediate 3", "saddle 4", "intermediate 4", "saddle 5", "the products' complex"]}, "other_minima": [{"point": "intermediate 6", "what": "an adduct", "molecules": "Si₂H₁₄N₄O²⁺ + HPO₄²⁻ + 3 H₂O", "free_energy_at_25_C_kJ_per_mol": {"ωB97M-V": -57.0, "PBE0-D3(BJ)": -66.8, "r²SCAN-D4": -71.6, "LC-ωPBE-D3(BJ)": -70.2, "ωB97M-V in C-PCM": -34.7}, "energy_without_thermal_terms_by_ωB97M-V_kJ_per_mol": -147.3, "centre": "Si2", "centre's_charge": 1.76, "centre's_neighbours": [{"atoms": "Si2–N5", "group": "NH(Si), which leaves", "length_ang": 1.713, "bond_order": 0.82, "charge": -1.18, "hydrogen_bonds_accepted": 0}, {"atoms": "Si2–N1", "group": "NH₃", "length_ang": 1.955, "bond_order": 0.47, "charge": -0.77, "hydrogen_bonds_accepted": 0, "angle_from_the_leaving_atom": 94}, {"atoms": "Si2–N3", "group": "NH₃", "length_ang": 1.945, "bond_order": 0.48, "charge": -0.78, "hydrogen_bonds_accepted": 0, "angle_from_the_leaving_atom": 93}, {"atoms": "Si2–N4", "group": "NH₃", "length_ang": 1.855, "bond_order": 0.55, "charge": -0.8, "hydrogen_bonds_accepted": 0, "angle_from_the_leaving_atom": 116}, {"atoms": "Si2–O13", "group": "OH", "length_ang": 1.639, "bond_order": 0.79, "charge": -0.92, "hydrogen_bonds_accepted": 0, "angle_from_the_leaving_atom": 126}]}], "ways_into_side_wells": [{"from": "intermediate 6", "to": "an adduct", "point": "saddle 8", "what": "Between the two ends of its descents, Si2–O10 forms.", "unstable_mode_per_cm": "74i", "that_mode_mostly_changes": ["Si2–O10"], "free_energy_at_25_C_kJ_per_mol": {"ωB97M-V": -17.9, "PBE0-D3(BJ)": -25.0, "r²SCAN-D4": -30.1, "LC-ωPBE-D3(BJ)": -28.4, "ωB97M-V in C-PCM": 5.3}, "energy_without_thermal_terms_by_ωB97M-V_kJ_per_mol": -114.7, "centre": "Si2", "centre's_charge": 1.75, "centre's_neighbours": [{"atoms": "Si2–N5", "group": "NH(Si), which leaves", "length_ang": 1.718, "bond_order": 0.76, "charge": -1.2, "hydrogen_bonds_accepted": 0}, {"atoms": "Si2–N1", "group": "NH₃", "length_ang": 1.915, "bond_order": 0.51, "charge": -0.77, "hydrogen_bonds_accepted": 0, "angle_from_the_leaving_atom": 101}, {"atoms": "Si2–N3", "group": "NH₃", "length_ang": 1.898, "bond_order": 0.53, "charge": -0.77, "hydrogen_bonds_accepted": 0, "angle_from_the_leaving_atom": 103}, {"atoms": "Si2–N4", "group": "NH₃", "length_ang": 1.941, "bond_order": 0.49, "charge": -0.76, "hydrogen_bonds_accepted": 0, "angle_from_the_leaving_atom": 99}, {"atoms": "Si2–O10", "group": "O(P)", "length_ang": 2.823, "bond_order": 0.08, "charge": -1.07, "hydrogen_bonds_accepted": 2, "angle_from_the_leaving_atom": 169}, {"atoms": "Si2–O15", "group": "OH", "length_ang": 1.667, "bond_order": 0.73, "charge": -0.89, "hydrogen_bonds_accepted": 1, "angle_from_the_leaving_atom": 108}]}, {"from": "intermediate 6", "to": "an adduct", "point": "saddle 9", "what": "Between the two ends of its descents, Si2–O13 forms.", "unstable_mode_per_cm": "85i", "that_mode_mostly_changes": ["Si2–O13"], "free_energy_at_25_C_kJ_per_mol": {"ωB97M-V": -18.6, "PBE0-D3(BJ)": -23.1, "r²SCAN-D4": -29.1, "LC-ωPBE-D3(BJ)": -26.6, "ωB97M-V in C-PCM": -2.4}, "energy_without_thermal_terms_by_ωB97M-V_kJ_per_mol": -109.7, "centre": "Si2", "centre's_charge": 1.76, "centre's_neighbours": [{"atoms": "Si2–N5", "group": "NH(Si), which leaves", "length_ang": 1.71, "bond_order": 0.8, "charge": -1.19, "hydrogen_bonds_accepted": 0}, {"atoms": "Si2–N1", "group": "NH₃", "length_ang": 1.928, "bond_order": 0.5, "charge": -0.77, "hydrogen_bonds_accepted": 0, "angle_from_the_leaving_atom": 106}, {"atoms": "Si2–N3", "group": "NH₃", "length_ang": 1.91, "bond_order": 0.52, "charge": -0.77, "hydrogen_bonds_accepted": 0, "angle_from_the_leaving_atom": 107}, {"atoms": "Si2–N4", "group": "NH₃", "length_ang": 1.914, "bond_order": 0.53, "charge": -0.78, "hydrogen_bonds_accepted": 0, "angle_from_the_leaving_atom": 97}, {"atoms": "Si2–O7", "group": "OH", "length_ang": 1.684, "bond_order": 0.68, "charge": -0.92, "hydrogen_bonds_accepted": 0, "angle_from_the_leaving_atom": 99}, {"atoms": "Si2–O13", "group": "OH₂", "length_ang": 2.878, "bond_order": 0.08, "charge": -0.82, "hydrogen_bonds_accepted": 0, "angle_from_the_leaving_atom": 169}]}], "net_reaction": {"about": "That bond's reaction with the neutral reagent, between separate molecules in the continuum with no explicit water, each at 1 mol/L but for water, which is pure. Against eight measured equilibria, ωB97M-V's net reactions are 28 kJ/mol (109%) too favourable for the four in which HF replaces a borate's OH, and 6 (47%) off on average for the rest.", "smiles": "N[Si](N)(N)N[SiH3] + O >> N[SiH3] + N[Si](N)(N)O", "free_energy_at_25_C_kJ_per_mol": {"ωB97M-V": -40.0, "PBE0-D3(BJ)": -36.6, "r²SCAN-D4": -42.0, "LC-ωPBE-D3(BJ)": -35.9, "CCSD(T)": -38.2, "ωB97M-V in C-PCM": -43.5}, "energy_without_thermal_terms_by_ωB97M-V_kJ_per_mol": -24.2}, "other_saddles_or_held_points": {"about": "These are the structures' own B3LYP-D4 energies, with no thermal terms, above the reactants' complex. None is on the paths above.", "list": [{"between": ["intermediate 6", "intermediate 2"], "is_a_saddle": true, "energy_kJ_per_mol": -47.4, "changing_bonds_ang": ["N–H 1.29", "O–H 1.22"]}, {"between": ["an adduct", "an adduct"], "is_a_saddle": true, "energy_kJ_per_mol": -41.5, "changing_bonds_ang": ["N–H 1.37", "O–H 1.15"]}, {"between": ["an adduct", "an adduct"], "is_a_saddle": true, "energy_kJ_per_mol": -41.1, "changing_bonds_ang": ["O–H 1.17", "O–H 1.43", "O–H 1.25", "O–H 1.06"]}, {"between": ["an adduct", "an adduct"], "is_a_saddle": true, "energy_kJ_per_mol": -36.6, "changing_bonds_ang": ["N–H 1.36", "O–H 1.50", "O–H 1.17", "O–H 1.04"]}, {"between": ["the products' complex", "an adduct"], "is_a_saddle": true, "energy_kJ_per_mol": -30.2, "changing_bonds_ang": ["Si–N 2.78"]}, {"between": ["an adduct", "an adduct"], "is_a_saddle": true, "energy_kJ_per_mol": -22.8, "changing_bonds_ang": ["Si–O 2.74"]}, {"between": ["intermediate 3", "an adduct"], "is_a_saddle": true, "energy_kJ_per_mol": -19.8, "changing_bonds_ang": ["O–H 1.20", "O–H 1.21"]}, {"between": ["an adduct", "an adduct"], "is_a_saddle": true, "energy_kJ_per_mol": -16.4, "changing_bonds_ang": ["Si–O 2.89"]}, {"between": ["the products' complex", "an adduct"], "is_a_saddle": false, "energy_kJ_per_mol": -2.3, "changing_bonds_ang": ["Si–N 3.42"]}, {"between": ["the products' complex", "intermediate 3"], "is_a_saddle": true, "energy_kJ_per_mol": 9.9, "changing_bonds_ang": ["Si–N 3.18"]}, {"between": ["the reactants' complex", "an adduct"], "is_a_saddle": true, "energy_kJ_per_mol": 25.7, "changing_bonds_ang": ["Si–O 2.39"]}, {"between": ["intermediate 5", "intermediate 1"], "is_a_saddle": true, "energy_kJ_per_mol": 27.9, "changing_bonds_ang": ["N–H 1.38", "O–H 1.15"]}]}, "starts_in_the_search": 27261, "series": ["Si–NHSiH₃, with NH₂ or OH on the centre, in which what changes is the number of OH groups on the centre", "Si–NHSiH₃, with NH₂ or F on the centre, in which what changes is the number of F groups on the centre", "Si–NHSiH₃, with NH₂ or H on the centre, in which what changes is the number of H groups on the centre", "Si–NHSiH₃, with NH₂ or CH₃ on the centre, in which what changes is the number of CH₃ groups on the centre", "Si–NHSiH₃, with NH₂ or SiH₃ on the centre, in which what changes is the number of SiH₃ groups on the centre", "Si–NHSiH₃, with NH₂ or OSiH₃ on the centre, in which what changes is the number of OSiH₃ groups on the centre", "Si(NH₂)–NHSiH₃, with NH₂ or NHSiH₃ on the centre, in which what changes is the number of NHSiH₃ groups on the centre", "Si(NH₂)₃ bound to N, in which what changes is the group that leaves", "Si(NH₂)₃ bound to SiH₃ through a bridge, in which what changes is the bridge", "Si(NH₂)₃–NHSiH₃ with each etchant"], "structures_ang": {"the separate cluster": ["N -0.501 1.489 0.628", "Si 0.413 0.029 0.599", "N 2.025 0.571 0.354", "N 0.536 -1.035 1.945", "N -0.399 -0.903 -0.616", "Si -1.293 -0.331 -1.976", "H -0.137 2.301 1.121", "H -1.515 1.454 0.710", "H 2.795 -0.093 0.399", "H 2.219 1.297 -0.332", "H -0.263 -1.604 2.216", "H 1.068 -0.753 2.766", "H -0.229 -1.908 -0.598", "H -1.598 -1.494 -2.849", "H -0.539 0.672 -2.774", "H -2.581 0.309 -1.592"], "the reactants' complex": ["N -0.969 0.985 1.568", "Si -1.980 1.033 0.041", "N -1.526 -0.474 -0.669", "N -3.630 1.145 0.386", "N -1.474 2.401 -0.814", "Si -2.418 3.514 -1.753", "O 4.294 -3.233 -1.050", "O 1.722 0.693 0.894", "P 2.079 -0.610 0.218", "O 1.621 -1.763 1.237", "O 1.173 -0.819 -1.081", "O 3.505 -0.804 -0.207", "O 1.442 2.906 -0.667", "O 2.240 -4.193 0.445", "O -0.915 -1.717 2.422", "H -1.109 0.088 2.085", "H 0.061 0.998 1.357", "H -1.889 -0.630 -1.612", "H -1.728 -1.309 -0.113", "H -4.197 0.317 0.554", "H -4.049 1.978 0.797", "H -0.008 -1.789 2.048", "H -1.475 4.472 -2.377", "H -3.192 2.826 -2.818", "H -3.389 4.265 -0.915", "H 4.035 -2.305 -0.799", "H 4.172 -3.281 -2.010", "H -0.458 2.593 -0.821", "H 1.833 -2.703 0.932", "H 0.186 -0.673 -0.926", "H 1.611 2.097 -0.122", "H 1.889 2.736 -1.509", "H 1.548 -4.576 -0.116", "H 2.987 -3.975 -0.172", "H -0.820 -1.951 3.358", "H -1.173 1.759 2.211"], "saddle 1": ["N -3.326 0.230 0.160", "Si -1.666 0.015 0.424", "N -0.895 0.517 1.907", "N -1.711 -1.808 0.874", "N -0.608 -0.030 -0.914", "Si -0.807 0.583 -2.515", "O 0.917 3.118 0.166", "O 3.385 -1.886 1.939", "P 1.986 -1.486 1.252", "O 1.697 -0.167 2.083", "O 0.931 -2.527 1.504", "O 2.211 -1.155 -0.209", "O -1.686 2.402 -0.050", "O 1.367 -2.843 -2.189", "O 2.572 1.360 -1.095", "H -3.717 1.089 -0.212", "H -3.952 -0.563 0.043", "H 0.714 0.119 2.020", "H -0.877 1.524 2.067", "H -2.058 -2.381 0.097", "H -0.747 -2.158 1.102", "H 0.325 -0.414 -0.729", "H -0.219 1.931 -2.727", "H -2.250 0.653 -2.845", "H -0.131 -0.342 -3.464", "H 1.521 2.461 -0.270", "H 1.158 3.091 1.104", "H -1.282 0.081 2.748", "H -2.304 -2.022 1.684", "H 3.858 -2.596 1.473", "H -0.744 2.713 0.017", "H -2.191 2.970 0.551", "H 0.880 -2.278 -2.807", "H 1.655 -2.231 -1.469", "H 3.504 1.595 -0.977", "H 2.489 0.435 -0.742"], "intermediate 1": ["N 1.732 -0.967 0.132", "Si 0.108 -0.974 0.797", "N -1.225 -0.828 -0.335", "N 0.039 -2.944 0.524", "N -0.173 -1.150 2.493", "Si 0.046 0.014 3.755", "O 1.699 2.305 -0.519", "O 1.958 -0.584 -2.550", "P 0.710 0.089 -3.291", "O -0.537 -0.849 -2.947", "O 0.955 0.031 -4.764", "O 0.465 1.461 -2.680", "O -1.945 2.330 -1.864", "O 0.217 0.876 1.000", "O -1.869 2.382 0.832", "H 2.338 -0.213 0.455", "H 2.261 -1.835 0.220", "H -1.745 0.048 -0.312", "H -0.785 -0.843 -1.957", "H 0.759 -3.441 1.060", "H -0.858 -3.355 0.805", "H -2.692 2.015 1.191", "H -0.923 1.138 3.696", "H 1.411 0.601 3.771", "H -0.166 -0.706 5.038", "H 1.313 2.000 -1.393", "H -0.639 1.428 1.016", "H -1.073 1.972 -2.186", "H 2.634 2.051 -0.541", "H -1.906 -1.588 -0.332", "H -1.981 2.380 -0.158", "H -2.611 1.719 -2.213", "H 1.842 -0.705 -1.546", "H 0.872 1.422 0.430", "H 0.179 -3.202 -0.459", "H -0.413 -2.080 2.833"], "saddle 2": ["N -0.814 -1.648 0.563", "Si -1.246 0.103 0.587", "N -1.466 0.855 -0.963", "N -3.160 -0.385 0.619", "N -1.359 0.911 2.100", "Si -0.384 2.204 2.726", "O 3.745 -0.979 -0.292", "O 1.590 -0.168 -1.758", "P 0.851 -1.280 -2.538", "O 0.377 -2.367 -1.527", "O -0.488 -0.599 -3.127", "O 1.609 -1.861 -3.688", "O 0.569 0.498 0.482", "O 1.088 2.463 -2.409", "O 2.320 -0.667 1.986", "H -0.118 -1.872 1.281", "H -1.584 -2.308 0.702", "H -0.814 1.606 -1.201", "H -2.406 1.148 -1.225", "H -3.766 0.443 0.624", "H -3.442 -0.943 -0.195", "H -2.217 0.769 2.632", "H -0.153 3.267 1.715", "H -1.129 2.784 3.872", "H 0.943 1.750 3.212", "H 3.975 -1.882 -0.559", "H 3.004 -0.712 -0.894", "H 2.015 -1.517 2.340", "H -0.211 -2.006 -0.538", "H -3.421 -0.935 1.446", "H 0.998 0.274 -0.431", "H 1.192 0.061 1.159", "H -0.965 -0.099 -2.401", "H 1.289 1.510 -2.249", "H 2.919 -0.894 1.226", "H 0.660 2.476 -3.278"], "intermediate 2": ["N -1.659 0.966 1.912", "Si -0.043 0.193 1.127", "N 1.533 -0.477 0.133", "N 0.525 1.818 0.774", "N 0.362 -0.656 2.575", "Si 1.577 -1.823 2.976", "O -1.044 -0.556 0.013", "O -1.519 0.471 -2.426", "P -0.259 1.417 -2.749", "O 1.015 0.641 -2.487", "O -0.477 2.006 -4.102", "O -0.359 2.590 -1.654", "O -2.820 2.695 -0.181", "O -0.361 -2.933 -1.014", "O 1.066 -1.981 -3.115", "H -2.322 0.237 2.192", "H -2.149 1.560 1.215", "H 1.463 -0.083 -0.827", "H 2.444 -0.189 0.506", "H 0.166 2.571 1.362", "H 1.533 1.949 0.691", "H 1.569 -1.493 0.009", "H 1.538 -2.993 2.058", "H 1.324 -2.278 4.364", "H 2.951 -1.260 2.890", "H -1.446 0.076 -1.515", "H -3.532 2.241 -0.656", "H -1.494 1.550 2.738", "H 1.075 -1.005 -2.923", "H 0.213 -3.451 -0.430", "H 1.998 -2.242 -3.154", "H -2.072 2.708 -0.812", "H -0.767 -1.451 -0.330", "H -0.258 -0.471 3.363", "H 0.214 -2.665 -1.780", "H 0.015 2.315 -0.743"], "saddle 3": ["N 2.156 0.101 -1.893", "Si 1.911 -0.262 0.019", "N 1.735 -0.604 1.958", "N 3.238 -1.330 -0.021", "N 0.245 -0.895 -0.265", "Si -0.006 -2.649 -0.381", "O 1.901 1.373 0.274", "O -2.032 1.385 3.396", "P -1.282 1.477 1.959", "O -1.432 0.044 1.346", "O 0.164 1.759 2.306", "O -1.981 2.518 1.117", "O -0.624 0.701 -2.580", "O -2.656 2.055 -1.395", "O -3.622 -0.404 -0.341", "H 2.289 -0.740 -2.464", "H 1.335 0.588 -2.281", "H 1.338 1.670 1.035", "H 2.631 -0.462 2.435", "H -0.144 -0.446 -1.118", "H 3.780 -1.534 -0.856", "H 1.419 -1.544 2.213", "H 0.722 -3.203 -1.545", "H -1.458 -2.888 -0.530", "H 0.494 -3.258 0.872", "H -1.370 1.231 -2.197", "H 1.079 0.077 2.377", "H -2.997 1.304 3.321", "H -0.591 -0.400 0.602", "H 3.612 -1.807 0.794", "H -1.011 0.206 -3.317", "H 2.972 0.700 -2.058", "H -3.012 2.868 -1.781", "H -2.395 2.279 -0.454", "H -2.902 -0.321 0.323", "H -3.507 0.410 -0.870"], "intermediate 3": ["N 2.288 0.125 -1.823", "Si 1.886 -0.276 0.052", "N 1.432 -0.733 1.904", "N 3.133 -1.428 0.070", "N 0.188 -0.828 -0.449", "Si -0.068 -2.594 -0.758", "O 1.919 1.329 0.367", "O -1.812 1.980 3.458", "P -1.173 1.757 1.965", "O -1.226 0.245 1.684", "O 0.256 2.252 2.132", "O -2.015 2.562 0.988", "O -0.521 0.817 -2.621", "O -2.754 1.621 -1.345", "O -3.412 -0.644 0.284", "H 2.393 -0.696 -2.429", "H 1.555 0.709 -2.246", "H 1.321 1.704 1.093", "H 2.086 -0.295 2.561", "H -0.113 -0.292 -1.302", "H 3.765 -1.594 -0.708", "H 1.444 -1.737 2.110", "H 0.835 -2.965 -1.865", "H -1.485 -2.766 -1.128", "H 0.266 -3.302 0.493", "H -1.366 1.167 -2.229", "H 0.481 -0.391 2.140", "H -2.756 1.756 3.495", "H -0.474 -0.478 0.299", "H 3.407 -1.954 0.895", "H -0.784 0.348 -3.427", "H 3.164 0.653 -1.894", "H -3.345 2.271 -1.751", "H -2.472 2.014 -0.460", "H -2.662 -0.369 0.866", "H -3.382 0.032 -0.421"], "saddle 4": ["N -0.706 1.303 1.267", "Si -0.262 -0.435 1.460", "N -1.354 -1.573 2.097", "N 0.401 0.000 3.255", "N -0.871 -0.767 -0.393", "Si -2.626 -0.784 -0.821", "O -1.733 2.230 -1.476", "O 2.632 3.064 -1.706", "P 1.843 2.064 -0.915", "O 1.177 2.680 0.350", "O 0.782 1.278 -1.701", "O 2.917 0.979 -0.362", "O 1.308 -0.780 1.037", "O 1.647 -0.836 -3.087", "O 1.521 -2.517 -0.983", "H -1.008 1.756 2.134", "H -1.437 1.499 0.576", "H -0.799 1.962 -1.673", "H -1.846 -2.266 1.540", "H -0.319 0.322 3.912", "H 0.846 -0.818 3.684", "H -1.410 -1.796 3.087", "H -2.770 -0.534 -2.268", "H -3.329 0.220 -0.003", "H -3.090 -2.147 -0.482", "H -0.467 -1.670 -0.680", "H -0.346 -0.069 -0.962", "H -2.203 2.160 -2.319", "H 0.990 -1.027 -3.773", "H 1.121 0.730 3.227", "H 1.442 -1.445 0.306", "H 2.467 0.327 0.225", "H 1.314 -0.017 -2.622", "H 0.257 1.993 0.832", "H 2.282 -3.116 -0.952", "H 1.629 -1.973 -1.811"], "intermediate 4": ["N -0.729 1.189 1.427", "Si -0.296 -0.508 1.444", "N -1.319 -1.780 1.956", "N 0.390 -0.281 3.276", "N -0.937 -0.690 -0.435", "Si -2.697 -0.660 -0.820", "O -1.764 2.383 -1.369", "O 2.706 3.097 -1.607", "P 1.856 2.103 -0.891", "O 1.173 2.811 0.368", "O 0.764 1.395 -1.681", "O 2.826 0.989 -0.261", "O 1.276 -0.832 0.958", "O 1.423 -0.759 -3.162", "O 1.383 -2.527 -1.122", "H -0.945 1.617 2.327", "H -1.438 1.496 0.760", "H -2.233 2.341 -2.215", "H -1.772 -2.434 1.324", "H -0.329 -0.042 3.968", "H 0.847 -1.136 3.609", "H -1.329 -2.133 2.909", "H -2.877 -0.309 -2.243", "H -3.378 0.290 0.077", "H -3.172 -2.039 -0.573", "H -0.546 -1.571 -0.794", "H -0.417 0.044 -0.955", "H -0.839 2.105 -1.574", "H 2.272 -0.588 -3.597", "H 1.099 0.458 3.324", "H 1.378 -1.495 0.224", "H 2.316 0.302 0.251", "H 1.218 0.072 -2.656", "H 0.481 2.215 0.816", "H 2.102 -3.176 -1.145", "H 1.503 -1.949 -1.921"], "saddle 5": ["N -1.176 1.428 0.733", "Si -1.027 0.943 -0.915", "N -0.771 2.612 -1.669", "N -2.313 0.246 -1.757", "N -1.118 -1.701 0.757", "Si -2.573 -2.050 1.604", "O 1.784 3.318 -0.724", "O 3.558 0.770 2.405", "P 2.318 0.521 1.611", "O 2.404 0.784 0.112", "O 1.762 -0.963 1.825", "O 1.147 1.410 2.234", "O 0.339 0.156 -1.292", "O 2.542 -2.775 0.092", "O 0.736 -2.471 -1.928", "H -1.518 2.376 0.900", "H -1.689 0.788 1.338", "H -0.706 2.556 -2.693", "H 0.139 3.017 -1.329", "H -3.261 0.595 -1.627", "H -2.314 -0.758 -1.921", "H -0.875 -2.279 -0.045", "H -3.640 -2.291 0.602", "H -2.921 -0.863 2.431", "H -2.537 -3.225 2.523", "H 1.780 3.903 0.049", "H 2.092 2.441 -0.379", "H -0.267 -1.459 1.270", "H 1.177 0.365 -0.755", "H -1.513 3.292 -1.461", "H 0.312 1.425 1.671", "H 0.549 -1.512 -1.798", "H 2.460 -3.669 0.455", "H 2.095 -1.651 1.165", "H 1.120 -2.539 -2.816", "H 1.904 -2.738 -0.667"], "the products' complex": ["N -2.560 1.748 -1.035", "Si -2.295 -0.055 -0.257", "N -1.044 0.779 0.984", "N -1.870 -1.787 0.545", "N 3.359 1.733 -0.789", "Si 4.742 0.965 -1.544", "O -3.496 0.288 0.947", "O 1.381 -1.444 -1.031", "P 1.932 -1.430 0.473", "O 1.947 0.125 0.871", "O 0.916 -2.071 1.393", "O 3.313 -2.007 0.444", "O -0.938 -0.273 -1.350", "O -3.367 -0.780 -1.406", "O -0.329 -0.793 3.414", "H -3.156 2.345 -0.453", "H -1.687 2.257 -1.205", "H -1.001 0.284 1.890", "H -0.074 0.809 0.649", "H -0.880 -1.909 0.829", "H -2.443 -1.986 1.370", "H 3.588 2.534 -0.195", "H 4.238 -0.173 -2.345", "H 5.511 1.874 -2.436", "H 5.637 0.493 -0.464", "H -4.294 -0.254 0.899", "H -1.313 1.739 1.213", "H 2.635 2.040 -1.444", "H 2.504 0.709 0.252", "H -2.069 -2.525 -0.134", "H -1.231 -0.547 -2.230", "H 0.478 -1.004 -1.135", "H -4.309 -0.625 -1.257", "H -3.025 1.666 -1.944", "H -0.983 -1.424 3.750", "H 0.184 -1.298 2.729"], "saddle 6": ["N -3.328 -0.230 0.146", "Si -1.661 -0.390 0.194", "N -0.846 0.116 1.739", "N -1.476 -2.194 0.483", "N -0.666 -0.091 -1.134", "Si -0.955 0.797 -2.599", "O 2.325 1.586 0.070", "O 3.062 -2.417 2.495", "P 2.191 -1.903 1.206", "O 1.726 -0.513 1.660", "O 1.027 -2.875 1.031", "O 3.128 -1.867 0.010", "O -1.968 2.162 0.094", "O 0.394 3.450 0.204", "O 2.323 -0.302 -1.990", "H -3.811 0.641 -0.043", "H -3.941 -1.042 0.143", "H 0.204 -0.156 1.742", "H -0.895 1.132 1.871", "H -1.764 -2.734 -0.342", "H -0.452 -2.474 0.692", "H 0.295 -0.442 -1.072", "H -0.286 2.121 -2.607", "H -2.414 0.987 -2.757", "H -0.436 0.018 -3.750", "H 2.355 1.113 -0.791", "H 2.134 0.850 0.709", "H -1.270 -0.311 2.573", "H -2.041 -2.544 1.268", "H 3.464 -3.289 2.351", "H -1.116 2.676 0.122", "H -2.558 2.600 0.726", "H 0.529 4.044 -0.549", "H 1.110 2.760 0.124", "H 2.954 -0.347 -2.723", "H 2.666 -0.933 -1.295"], "intermediate 5": ["N 0.915 1.457 0.654", "Si 0.046 0.903 -0.993", "N -0.858 0.186 -2.574", "N 1.501 0.182 -1.513", "N -0.552 2.489 -1.326", "Si -0.388 4.031 -0.550", "O -0.959 -2.555 -0.111", "O 0.964 -2.940 1.507", "P 1.300 -1.837 2.515", "O 2.089 -0.682 1.924", "O 2.355 -2.503 3.583", "O 0.076 -1.399 3.323", "O -1.456 0.409 2.350", "O -1.057 -0.051 -0.043", "O -0.437 -2.707 -2.803", "H 1.689 2.112 0.499", "H 0.297 1.893 1.345", "H -1.872 0.331 -2.540", "H -0.531 0.627 -3.440", "H 1.613 -0.291 -2.404", "H 2.378 0.242 -1.005", "H -1.099 2.568 -2.184", "H 1.032 4.465 -0.459", "H -0.918 4.008 0.839", "H -1.150 5.016 -1.352", "H -1.760 -2.978 0.234", "H -0.575 -2.793 -1.831", "H -0.710 -0.835 -2.697", "H 1.340 0.623 1.145", "H 1.988 -3.284 4.028", "H -2.369 0.211 2.609", "H -0.866 -0.311 2.781", "H -1.055 -1.100 -0.112", "H -1.269 0.180 0.983", "H -0.201 -2.747 0.563", "H 0.498 -2.919 -2.943"], "saddle 7": ["N -3.515 -0.284 0.285", "Si -1.817 -0.204 0.174", "N -0.890 -0.043 1.786", "N -1.679 -2.131 0.414", "N -0.790 -0.264 -1.205", "Si -0.653 0.875 -2.504", "O 2.194 1.785 0.508", "O 3.309 -2.544 1.456", "P 2.081 -1.903 0.568", "O 2.644 -1.583 -0.810", "O 1.715 -0.662 1.390", "O 0.961 -2.933 0.533", "O -1.860 1.628 0.029", "O -0.003 3.073 0.574", "O 3.107 0.787 -1.889", "H -4.135 0.509 0.150", "H -4.029 -1.157 0.349", "H -0.908 0.908 2.167", "H -1.258 -0.655 2.523", "H -2.158 -2.477 1.251", "H -2.102 -2.624 -0.379", "H -0.328 -1.151 -1.399", "H 0.072 0.182 -3.599", "H 0.104 2.099 -2.150", "H -1.980 1.302 -3.016", "H 2.533 1.607 -0.402", "H 2.036 0.864 0.870", "H 0.137 -0.304 1.659", "H -0.679 -2.462 0.472", "H 3.689 -3.336 1.044", "H -0.949 2.325 0.299", "H -2.662 2.095 0.311", "H -0.102 3.382 1.490", "H 0.889 2.550 0.536", "H 4.065 0.868 -1.997", "H 2.963 -0.121 -1.488"], "intermediate 6": ["N -1.280 1.679 1.380", "Si 0.021 0.239 1.145", "N 1.252 -1.187 0.661", "N -1.260 -0.615 0.110", "N 0.047 -0.181 2.806", "Si -0.722 0.463 4.227", "O 3.113 0.997 -1.106", "O -0.871 0.214 -2.444", "P 0.453 -0.341 -2.972", "O 0.964 -1.514 -2.134", "O 1.523 0.715 -3.203", "O 0.023 -0.937 -4.437", "O 0.959 1.366 0.413", "O -1.654 2.545 -1.372", "O -0.681 -3.290 -0.988", "H -1.485 2.072 0.435", "H -2.184 1.435 1.800", "H 1.298 -1.299 -0.379", "H 0.999 -2.105 1.041", "H -1.195 -0.269 -0.897", "H -1.149 -1.641 0.023", "H 0.662 -0.961 3.039", "H -0.360 1.886 4.451", "H -2.202 0.400 4.120", "H -0.270 -0.352 5.378", "H 0.778 -1.303 -4.926", "H 3.601 0.169 -0.984", "H -1.417 -3.526 -1.571", "H 2.204 -0.992 0.988", "H -2.223 -0.454 0.423", "H 1.799 1.147 -0.075", "H 2.572 0.865 -1.942", "H -1.018 3.253 -1.555", "H -0.899 2.462 1.922", "H -0.099 -2.690 -1.531", "H -1.298 1.749 -1.848"], "saddle 8": ["N 0.149 2.360 -0.663", "Si -0.100 0.971 0.631", "N 1.685 1.325 1.168", "N 0.118 -0.720 1.558", "N -1.031 1.801 1.811", "Si -2.752 1.974 1.834", "O -2.029 -2.202 0.089", "O 1.582 1.394 -2.836", "P 1.645 -0.090 -2.489", "O 1.866 -0.266 -0.973", "O 0.130 -0.696 -2.754", "O 2.548 -0.931 -3.355", "O -0.187 -3.272 -1.605", "O 1.890 -2.624 0.106", "O -1.144 0.273 -0.467", "H -0.768 2.615 -1.044", "H 0.737 2.080 -1.494", "H 1.937 2.319 1.186", "H 2.261 0.855 0.441", "H 0.824 -1.364 1.161", "H 0.360 -0.588 2.546", "H -0.538 2.219 2.601", "H -3.108 2.774 3.031", "H -3.448 0.662 1.907", "H -3.254 2.667 0.619", "H -2.937 -2.401 -0.184", "H -0.076 -2.459 -2.145", "H 0.544 3.223 -0.278", "H -1.437 -2.694 -0.542", "H 1.953 0.944 2.083", "H -1.545 -0.612 -0.259", "H -0.484 -0.316 -2.085", "H 2.777 -2.990 0.234", "H 2.007 -1.748 -0.380", "H -0.763 -1.249 1.549", "H 0.588 -3.237 -0.999"], "saddle 9": ["N -1.293 -0.590 1.877", "Si 0.251 -1.015 0.803", "N 1.019 -0.981 -0.945", "N 0.485 0.884 0.749", "N 1.521 -1.363 1.895", "Si 2.007 -2.919 2.483", "O -0.326 -2.577 0.554", "O -1.519 2.668 -3.567", "P -0.517 2.010 -2.452", "O -1.075 2.371 -1.070", "O -0.608 0.513 -2.745", "O 0.873 2.586 -2.675", "O -1.986 -0.958 -1.007", "O 2.700 1.505 -1.018", "O -2.994 1.240 0.359", "H -1.009 -0.182 2.776", "H -1.823 -1.438 2.098", "H 1.167 -1.936 -1.282", "H 0.445 -0.484 -1.666", "H 1.409 1.151 0.360", "H -0.197 1.404 0.143", "H 1.932 -0.506 -0.956", "H 0.929 -3.602 3.242", "H 3.159 -2.696 3.392", "H 2.434 -3.832 1.392", "H -1.548 3.637 -3.518", "H -2.630 -0.348 -0.599", "H -1.960 0.081 1.449", "H -2.359 1.747 -0.225", "H 2.074 1.959 -1.651", "H -3.777 1.796 0.475", "H -1.583 -0.414 -1.735", "H -1.080 -2.603 -0.057", "H 2.080 -0.584 2.239", "H 3.374 2.163 -0.795", "H 0.425 1.311 1.680"]}, "run_times": ["search by a learned potential (OrbMol-v2) plus a model of solvation, 3 runs (36 atoms): 965 to 1,067 s each on 32 vCPUs (AMD EPYC).", "convergence of saddles, with the descents to their ends, by B3LYP-D4 in C-PCM water, in PySCF, 32 runs (36 atoms): 465 to 4,359 s each on 16 vCPUs (AMD EPYC, Intel Xeon).", "relaxation of the lowest candidates by B3LYP-D4 in C-PCM water, in PySCF, 15 runs (36 atoms): 145 to 1,434 s each on 16 vCPUs (AMD EPYC, Intel Xeon).", "vibrations by B3LYP-D4 in C-PCM water, in PySCF, 17 runs (36 atoms): 1,129 to 2,037 s each on 32 vCPUs (AMD EPYC, Intel Xeon).", "def2-TZVPD single points in PySCF, in four functionals in SMD water, and in ωB97M-V also in C-PCM and a vacuum, 24 runs (36 atoms): 902 to 2,182 s each on 8 vCPUs (AMD EPYC, Intel Xeon).", "search by a learned potential (OrbMol-v2) plus a model of solvation, 4 runs (12 to 20 atoms): 99 to 636 s each on 16 vCPUs (AMD EPYC, Intel Xeon).", "relaxation of the lowest candidates by B3LYP-D4 in C-PCM water, in PySCF, 4 runs (3 to 16 atoms): 17 to 183 s each on 4 vCPUs (AMD EPYC, Intel Xeon).", "vibrations by B3LYP-D4 in C-PCM water, in PySCF, 3 runs (16 to 20 atoms): 174 to 352 s each on 16 vCPUs (AMD EPYC, Intel Xeon).", "relaxation of the lowest candidates by B3LYP-D4 in C-PCM water, in PySCF, 2 runs (20 atoms): 146 to 182 s each on 8 vCPUs (AMD EPYC).", "def2-TZVPD single points in PySCF, in four functionals in SMD water, and in ωB97M-V also in C-PCM and a vacuum, 6 runs (3 to 20 atoms): 18 to 464 s each on 4 vCPUs (AMD EPYC, Intel Xeon).", "search by a learned potential (OrbMol-v2) plus a model of solvation, 2 runs (3 to 7 atoms): 10 to 22 s each on 4 vCPUs (AMD EPYC).", "vibrations by B3LYP-D4 in C-PCM water, in PySCF, 3 runs (3 to 12 atoms): 7 to 191 s each on 4 vCPUs (AMD EPYC)."]}